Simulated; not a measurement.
{"formula": "AlPS4", "space_group": "P222", "property": "second-order optical susceptibility", "method": {"name": "r²SCAN perturbation theory to third order, for the electrons at low frequency with the ions held, on the structure from r²SCAN+rVV10", "program": "The DFT code, with our own scripts for the figures over directions", "known_error": "In our tests on 17 crystals with gaps over 1.5 eV in r²SCAN, a main entry was typically 15% from the one measured with infrared light and at worst 3 times it, in NaNO₂, and small entries were far rougher."}, "notes": ["The response has local fields but no excitons, and keeps r²SCAN's own gap, which is about 3.1 eV on its k-mesh, though a mesh can miss the band edges.", "d is half of χ⁽²⁾, in Voigt's notation with x, y and z along a, b and c. Symmetry, and Kleinman's at low frequency, gives the entries that aren't listed, and all change sign in the inverted crystal.", "A powder's d is Kurtz and Perry's root mean square over orientations, which ignores phase matching. The largest d is a size, without its sign.", "Miller's ratio is the powder's d over the cube of the mean linear susceptibility.", "The remaining notes are on the crystal's structure and ground state.", "A real form can lie above another if it is made at high pressure or temperature. DFT can also misrank two forms, as r²SCAN puts rutile above anatase, and hcp Co above bcc.", "The gap in r²SCAN+rVV10 is typically 20 to 30% too narrow, by our tests."], "caution": "The crystal's structure or ground state is in some doubt; see the notes after the results.", "structure": {"cell": {"a": 5.639, "b": 5.643, "c": 9.51}, "sites": [["Al", "1a", 0, 0, 0], ["Al", "1f", 0.5, 0, 0.5], ["P", "1b", 0.5, 0, 0], ["P", "1h", 0.5, 0.5, 0.5], ["S", "4u", 0.275, 0.2076, 0.8816], ["S", "4u", 0.2889, 0.2761, 0.3838]], "relaxed_in": "r²SCAN+rVV10", "starting_structure": "a measured one from the Crystallography Open Database"}, "values": {"powder_d_pm_per_V": 0.62, "largest_d_with_pump_and_harmonic_polarised_alike_pm_per_V": 0.84, "light_polarised_for_that_d": "at θ = 55° from z and φ = 45° from x", "d_pm_per_V": {"d14": -0.73}, "refractive_indices_for_light_polarised": {"along a": 1.967, "along b": 1.992, "along c": 1.897}, "miller_ratio_pm_per_V": 0.028}, "ground_state": {"method": "r²SCAN+rVV10", "program": "dft", "energy_above_hull_meV_per_atom": 23, "magnetic_order": "none"}, "notes_on_the_results": {"notes": ["The remaining notes are on the crystal's structure and ground state.", "Its volume ends 5% larger than in the measured structure from which it began, which is beyond the usual error.", "The crystal lies 23 meV per atom above another structure of this formula, one built by analogy with a form of GaPS₄, in space group P2_1/c."]}, "run_times": {"this_property": ["r²SCAN DFPT Raman tensors and χ⁽²⁾ with their ground state (12 atoms, 18 k-points, 48-point k-mesh for the density and further k-points of its own for the field's response): 42 s on 16 vCPUs (AMD EPYC)."]}}